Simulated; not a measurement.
{"formula": "Cu6Au5Ge", "space_group": "Immm", "property": "plasma frequency and Fermi velocity", "method": {"name": "r²SCAN", "program": "The DFT code and BoltzTraP2 26.3.1", "known_error": "In our tests on 28 metals, its plasma frequencies missed the measured ones by 13% in the median and were mostly too high, most of all in the magnets Fe and FeSn, at 1.7 and 2.6 times the measured."}, "notes": ["BoltzTraP2 interpolated the bands from 1331 irreducible k-points. The sums over the Fermi surface are at 300 K, without spin–orbit coupling. The plasma frequency is Drude's, unscreened. All electrons are taken to have one mean free path λ, which isn't calculated. Correlations that make electrons heavier are left out."], "values": {"plasma_frequency_eV": 6.17, "rms_fermi_velocity_1e5_m_per_s": 8.78, "resistivity_times_mean_free_path_1e-16_ohm_m2": 12.0, "lowest_plasma_frequency_eV": 5.39, "highest_plasma_frequency_eV": 6.65, "resistivity_times_mean_free_path_along_best_axis_1e-16_ohm_m2": 10.2, "resistivity_times_mean_free_path_along_worst_axis_1e-16_ohm_m2": 15.9}, "structure": {"cell": {"a": 4.363, "b": 6.048, "c": 13.078}, "sites": [["Cu", "4g", 0, 0.2787, 0], ["Cu", "8l", 0, 0.234, 0.3412], ["Au", "2b", 0, 0.5, 0.5], ["Au", "4i", 0, 0, 0.1615], ["Au", "4j", 0.5, 0, 0.3181], ["Ge", "2c", 0.5, 0.5, 0]], "relaxed_in": "r²SCAN", "starting_structure": "a calculated one from the Alexandria database"}, "ground_state": {"method": "r²SCAN", "program": "dft", "energy_above_hull_meV_per_atom": 34, "magnetic_order": "none"}, "notes_on_the_results": {"notes": ["The plasma frequency is 6.65 eV along a, 6.40 along b and 5.39 along c, with a root mean square of 6.17. On their own k-mesh, these sums have 0.27 states per eV and atom at the Fermi level.", "The resistivity times λ is 10.2 × 10⁻¹⁶ Ω m² along a, 11.2 along b and 15.9 along c, with a harmonic mean of 12.0."]}, "run_times": {"this_property": ["r²SCAN single point with band energies, 8 runs (12 atoms, 243 k-points): from 14 s (bands at 93 k-points) to 43 s (bands at 320 k-points) on 16 vCPUs, summing to 3.9 min.", "BoltzTraP2, band interpolation and Boltzmann transport, 4 runs (12 atoms, 7 bands): from 14 s (484 irreducible k-points) to 25 s (1,331 irreducible k-points) on 4 vCPUs (Intel Xeon), summing to 77 s.", "Together these used 68 vCPU-minutes."]}}